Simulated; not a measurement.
{"formula": "Ba2AuSn2", "space_group": "C2/m", "property": "Mössbauer parameters", "of": {"nucleus": "119Sn"}, "method": {"name": "r²SCAN", "program": "dft", "known_error": "In our tests its isomer shifts missed 27 measured ones by 0.12 mm/s on average, and its splittings were typically a quarter off, and too large for tin(II)."}, "notes": ["The parameters are for atoms at rest. Velocities are for the γ ray of 23.87 keV. The splitting has the sign of eQVzz, for the excited level's tabulated quadrupole moment Q of −132 mb (Stone, IAEA, INDC(NDS)-0833, 2021). A site's number counts its element's sites in the structure's order.", "The isomer shift is against CaSnO₃ or SnO₂, from the density at the nucleus by a straight line that is fitted to the measured shifts of 27 sites. How well it ranks similar crystals hasn't been tested.", "Spin–orbit coupling is left out, which can move the gradients at and beside Au and Sn. In our tests it moved some heavy elements' by next to nothing, and Bi's in Bi₂Se₃ by over half."], "values": {"sites": {"Sn1": {"isomer_shift_mm_per_s": 2.0, "quadrupole_splitting_mm_per_s": 0.46, "Vzz_1e21_V_per_m2": -5.36, "asymmetry": 0.38, "Vzz_axis": "at 83° to its shortest bond (to Au)"}, "Sn2": {"isomer_shift_mm_per_s": 2.03, "quadrupole_splitting_mm_per_s": -0.99, "Vzz_1e21_V_per_m2": 11.9, "asymmetry": 0.2, "Vzz_axis": "towards a neighbouring Sn"}}, "mean_isomer_shift_mm_per_s": 2.01}, "structure": {"cell": {"a": 12.775, "b": 4.86, "c": 12.581, "beta": 116.87}, "sites": [["Ba", "4i", 0.0985, 0, 0.3952], ["Ba", "4i", 0.2898, 0, 0.8513], ["Au", "4i", 0.44, 0, 0.1898], ["Sn", "4i", 0.0454, 0, 0.9161], ["Sn", "4i", 0.388, 0, 0.3876]], "relaxed_in": "r²SCAN", "starting_structure": "a calculated one from the Alexandria database"}, "ground_state": {"method": "r²SCAN", "program": "dft", "energy_above_hull_meV_per_atom": 36, "magnetic_order": "none"}, "notes_on_the_results": {"notes": ["By Löwdin's projections, Sn1's valence shell holds 1.43 s and 3.02 p electrons, of which the p orbital along the axis of Vzz holds 1.09 electrons, and the two across it 0.97 each on average; Sn2's valence shell holds 1.42 s and 3.02 p electrons, of which the p orbital along the axis of Vzz holds 0.86 electrons, and the two across it 1.08 each on average. These counts move charge from anions to cations, so they compare only between sites with like neighbours, and to about 0.03 electron. In our tests such counts followed large changes of a gradient, but not always those of about 10%. In a few test crystals an s electron was worth about +3.6 mm/s of shift, and a p electron −0.4."]}, "run_times": {"this_property": ["r²SCAN single point with electric field gradients, 2 runs (10 atoms): 28 s (540 k-points) and 47 s (1,200 k-points) on 16 vCPUs (AMD EPYC).", "r²SCAN single point (10 atoms, 288 k-points): 21 s on 16 vCPUs (AMD EPYC).", "Together these used 26 vCPU-minutes."]}}